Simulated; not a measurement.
{"formula": "Ca4GdO(BO3)3", "space_group": "Cm", "property": "the elastic constants, and the bulk, shear and Young's moduli, in HSE06+D3", "method": {"name": "small strains in HSE06, starting from the crystal as relaxed in HSE06+D3", "program": "dft", "run_in": "HSE06+D3", "as_run": ["The DFT code strained the relaxed crystal in HSE06+D3. Its stresses aren't corrected for its coarse k-mesh, since r²SCAN may not hold this insulator's state."], "in_general": "The crystal is relaxed in HSE06, with D3 dispersion if its ground state is in HSE06+D3 or has layers, chains or molecules, and strained slightly along each independent direction, in its magnetic order. Each cell's atoms are relaxed on a coarse k-mesh, and r²SCAN's change of stress on a fine one corrects for that, except in magnetic, correlated or nearly gapless insulators. The moduli are Hill's means at 0 K. The DFT code relaxes the crystal and each strained cell's atoms, and gives the stresses. Our own scripts combine them and fit the constants."}, "notes": ["The DFT code strained the relaxed crystal in HSE06+D3. Its stresses aren't corrected for its coarse k-mesh, since r²SCAN may not hold this insulator's state."], "values": {"bulk_modulus_in_HSE06+D3_in_GPa": 112, "shear_modulus_in_HSE06+D3_in_GPa": 45, "Young's_modulus_in_HSE06+D3_in_GPa": 119}, "structure": {"cell": {"a": 8.019, "b": 15.877, "c": 3.522, "beta": 101.26}, "sites": [["Ca", "4b", 0, 0.1125, 0], ["Ca", "4b", 0.1233, 0.3171, 0.3288], ["Gd", "2a", 0.3592, 0, 0.672], ["B", "2a", 0.734, 0, 0.3731], ["B", "4b", 0.31, 0.1943, 0.7554], ["O", "2a", 0.1847, 0, 0.0918], ["O", "2a", 0.5596, 0, 0.2747], ["O", "4b", 0.1523, 0.1718, 0.5574], ["O", "4b", 0.3202, 0.4252, 0.422], ["O", "4b", 0.3287, 0.2688, 0.9529], ["O", "4b", 0.4483, 0.1427, 0.7523]], "relaxed_in": "HSE06+D3", "starting_structure": "a measured one from the Crystallography Open Database"}, "notes_on_the_results": {"notes": ["Elastic constants in GPa (atoms relaxed under strains of about 1%, x along a and y in the plane of a and b, averaged over magnetic domains): C₁₁ = 182, C₁₂ = 71.8, C₁₃ = 89.1, C₂₂ = 185, C₂₃ = 72.5, C₃₃ = 173, C₄₄ = 29.4, C₅₅ = 47.1, C₆₆ = 54.9, C₁₅ = 3.0, C₂₅ = −0.4, C₃₅ = 4.9, C₄₆ = 4.5.", "A polycrystal, by Hill's mean: bulk modulus 112 GPa, shear modulus 45.2 GPa, Young's modulus 119 GPa, Poisson's ratio 0.32."]}, "run_times": {"this_calculation": ["HSE06+D3 relaxation in a fixed cell for the elastic constants, 13 runs (36 atoms, 8 k-points, spin-polarised): from 13 min (5 steps) to 57 min (13 steps) on 16 vCPUs, summing to 6.2 h."]}}